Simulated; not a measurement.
{"formula": "Tl2Ge3Br8", "space_group": "C2/m", "property": "relaxed structure and formation energy", "method": {"name": "r²SCAN+rVV10", "program": "our DFT code"}, "notes": ["A learned potential took the relaxation's first steps, and DFT finished it. No distortion of lower symmetry was looked for, except any that an order of spins or orbitals brings, so the crystal may be unstable against one.", "The values with spin–orbit coupling rest on a further run, with no atom moved. All the others leave it out. In our tests on six compounds, our DFT code and VASP differed by 0.01 eV per atom on average in the coupling's effect on the formation energy.", "The hull is built from a list of measured and predicted phases of these elements, in the same method. Most of those were relaxed by a learned potential and then loosely by DFT, which in a few left the potential's cell as it was.", "Without spin–orbit coupling, which lowers free atoms of Tl, Pb, Bi and Po, the cohesive energy is too high.", "A label such as Ge1 counts that element's sites, in the structure's order.", "The formation energy is relative to hcp Tl, diamond Ge and solid Br₂.", "Our list of phases has no other structure of this formula, so none was compared.", "Without spin–orbit coupling, the gap in r²SCAN+rVV10 of a halide of Tl or Pb is typically about 10% too narrow."], "values": {"formation_energy_eV_per_atom": -0.652, "energy_above_hull_meV_per_atom": 55, "cohesive_energy_eV_per_atom": 2.86, "band_gap_eV": 2.43, "gap_is_direct": false, "least_direct_gap_eV": 2.55, "density_g_per_cm3": 4.87, "volume_Å3_per_atom": 33.23, "magnetic_order": "none", "formation_energy_with_spin_orbit_eV_per_atom": -0.623, "band_gap_with_spin_orbit_eV": 2.34, "least_direct_gap_with_spin_orbit_eV": 2.48, "dimensions_of_bonding": 3, "is_polar": false, "nearest_neighbours_Å": {"Ge–Br": 2.68, "Tl–Br": 3.26}, "neighbours": {"Tl": "6 Br at 3.26 to 3.30 Å [TlBr₆ trigonal prism]", "Ge1": "6 Br (4 at 2.80 and 2 at 2.81 Å) [GeBr₆ octahedron]", "Ge2": "6 Br (2 at 2.68, 2 at 2.80 and 2 at 3.02 Å) [GeBr₆ octahedron, uneven bonds, angles 85 to 94°]", "Br1": "3 Ge (1 at 2.81 and 2 at 3.02 Å) and 1 Tl at 3.28 Å", "Br2": "2 Ge at 2.68 Å (92° apart) and 1 Tl at 3.30 Å", "Br3": "2 Ge at 2.80 Å (95° apart) and 2 Tl at 3.26 and 3.27 Å"}, "shortest_distances_of_other_pairs_Å": {"Ge–Ge": 3.86}, "lowest_mixture_of_other_formulas": [{"formula": "TlGeBr3", "space_group": "P2_12_12_1", "share_of_atoms": 0.769, "formation_energy_eV_per_atom": -0.75, "structure_is_by_analogy": true}, {"formula": "GeBr2", "space_group": "P2_1/c", "share_of_atoms": 0.231, "formation_energy_eV_per_atom": -0.563, "structure_is_from": "the Materials Project"}], "energy_above_that_mixture_meV_per_atom": 55}, "structure": {"cell": {"a": 15.786, "b": 7.978, "c": 7.181, "beta": 107.15}, "sites": [["Tl", "4i", 0.2541, 0, 0.8231], ["Ge", "2a", 0, 0, 0], ["Ge", "4h", 0, 0.2581, 0.5], ["Br", "4i", 0.1143, 0, 0.3825], ["Br", "4i", 0.3931, 0, 0.5578], ["Br", "8j", 0.1014, 0.249, 0.8926]], "relaxed_in": "r²SCAN+rVV10", "before_relaxation": {"source": "a calculated one from the Alexandria database", "space_group": "C2/m", "cell": {"a": 16.162, "b": 8.325, "c": 7.274, "beta": 108.04}, "sites": [["Tl", "4i", 0.261, 0, 0.8293], ["Ge", "2a", 0, 0, 0], ["Ge", "4h", 0, 0.2606, 0.5], ["Br", "4i", 0.1061, 0, 0.3927], ["Br", "4i", 0.3931, 0, 0.5515], ["Br", "8j", 0.1029, 0.2373, 0.8949]]}}, "notes_on_the_results": {"notes": ["Through its 6 Br, Tl shares edges with 2 Tl and 3 Ge, and corners with 7 Ge. Through its 6 Br, Ge1 shares edges with 2 Tl and 4 Ge, and corners with 6 Tl. Through its 6 Br, Ge2 shares edges with 2 Tl and 4 Ge, and corners with 4 Tl.", "No moments survive from a start with parallel spins.", "The band gap is indirect, from Γ to the zone-boundary point k = (1, 0, 0). The least direct gap lies at Γ. Here k is in the reciprocal axes of the conventional cell."], "on_the_method": {"known_error": "On compounds with a large volume per atom in our tests, it missed measured formation enthalpies by 0.06 eV per atom and volumes by 1.7% on average. Its competing phases and elements may have used any of our builds. Put on one zero, their energies agreed within 0.13 meV per atom in nine of ten, but about one magnetic run in fifty ended in another state."}}, "run_times": {"relaxation_and_ground_state": ["The learned potential PET-MAD, first guess at the structure, which DFT may not use (13 atoms): 8 s on 4 vCPUs (AMD EPYC).", "Our DFT code, r²SCAN+rVV10 single point, 2 runs (13 atoms): 5 s (16 k-points) and 13 s (24 k-points, spin-polarised) on 4 vCPUs (Intel Xeon).", "Our DFT code, r²SCAN+rVV10 relaxation, 2 runs (13 atoms): 12 s (24 k-points, 8 steps) and 15 s (100 k-points, 2 steps) on 16 vCPUs (Intel Xeon).", "Our DFT code, r²SCAN+rVV10 single point with band energies, 2 runs (13 atoms, 24 k-points): 9 s (bands at 77 k-points) and 12 s (bands at 37 k-points) on 16 vCPUs (Intel Xeon).", "Our DFT code, r²SCAN+rVV10 single point with band energies (13 atoms, 24 k-points, bands at 17 k-points): 12 s on 4 vCPUs (Intel Xeon).", "Our DFT code, r²SCAN+rVV10+SOC single point with band energies (13 atoms, 16 k-points, bands at 11 k-points): 11 s on 16 vCPUs (Intel Xeon).", "Together these used 18 vCPU-minutes."]}}